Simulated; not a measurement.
{"formula": "Sc5TiP6", "space_group": "C2/m", "property": "electric field gradients and quadrupole couplings", "method": {"name": "r²SCAN", "program": "dft", "known_error": "In our tests on 74 crystals, 83 quadrupole couplings of various elements lay typically 10% from the measured ones, and within 25% four times in five, though small ones can be far off."}, "notes": ["The gradients are for atoms at rest. Vzz is the tensor's principal value of largest size. A coupling is the size of eQVzz/h, for the isotope's tabulated quadrupole moment Q (Stone, IAEA, INDC(NDS)-0833, 2021). A site's number counts its element's sites in the structure's order."], "caution": "Some of these results are doubtful; see the notes after them.", "structure": {"cell": {"a": 6.435, "b": 11.142, "c": 6.435, "beta": 109.46}, "sites": [["Sc", "2a", 0, 0, 0], ["Sc", "4g", 0, 0.3311, 0], ["Sc", "4h", 0, 0.1661, 0.5], ["Ti", "2d", 0, 0.5, 0.5], ["P", "4i", 0.2577, 0, 0.7456], ["P", "8j", 0.2436, 0.3376, 0.7441]], "relaxed_in": "r²SCAN", "starting_structure": "a calculated one from the Alexandria database"}, "values": {"sites": {"Sc1": {"Vzz_1e21_V_per_m2": 1.34, "asymmetry": 0.47, "Vzz_axis": "towards a neighbouring P", "isotope": "45Sc", "quadrupole_coupling_size_MHz": 7.13, "highest_NQR_line_MHz": 1.49}, "Sc2": {"Vzz_1e21_V_per_m2": -0.7, "asymmetry": 0.02, "Vzz_axis": "towards a neighbouring P", "isotope": "45Sc", "quadrupole_coupling_size_MHz": 3.7, "highest_NQR_line_MHz": 0.794}, "Sc3": {"Vzz_1e21_V_per_m2": -0.26, "asymmetry": 0.04, "Vzz_axis": "at 52° to its shortest bond (to P)", "isotope": "45Sc", "quadrupole_coupling_size_MHz": 1.41, "highest_NQR_line_MHz": 0.302}, "Ti": {"Vzz_1e21_V_per_m2": 0.13, "asymmetry": 0.24, "isotope": "49Ti", "quadrupole_coupling_size_MHz": 0.793, "highest_NQR_line_MHz": 0.169}, "P1": {"Vzz_1e21_V_per_m2": 1.25, "asymmetry": 0.14}, "P2": {"Vzz_1e21_V_per_m2": 1.17, "asymmetry": 0.08}}}, "ground_state": {"method": "r²SCAN", "program": "dft", "energy_above_hull_meV_per_atom": 19, "magnetic_order": "none"}, "notes_on_the_results": {"notes": ["At Ti, P1 and P2, a coarser mesh of k-points may change the gradient by up to a quarter, or by 0.04 × 10²¹ V/m² where it is small."]}, "run_times": {"this_property": ["r²SCAN single point with electric field gradients, 2 runs (12 atoms): 12 s (8×8×8 k-mesh) and 18 s (864 k-points) on 16 vCPUs (AMD EPYC)."]}}